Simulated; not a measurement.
{"formula": "YAgGa", "space_group": "P-62m", "property": "electric field gradients and quadrupole couplings", "method": {"name": "r²SCAN", "program": "dft", "known_error": "In our tests on 74 crystals, 83 quadrupole couplings of various elements lay typically 10% from the measured ones, and within 25% four times in five, though small ones can be far off."}, "notes": ["The gradients are for atoms at rest. Vzz is the tensor's principal value of largest size. A coupling is the size of eQVzz/h, for the isotope's tabulated quadrupole moment Q (Stone, IAEA, INDC(NDS)-0833, 2021). A site's number counts its element's sites in the structure's order."], "caution": "Some of these results are doubtful; see the notes after them.", "values": {"sites": {"Y": {"Vzz_1e21_V_per_m2": -3.92, "asymmetry": 0.75}, "Ag": {"Vzz_1e21_V_per_m2": 2.17, "asymmetry": 0.56}, "Ga1": {"Vzz_1e21_V_per_m2": 0.82, "asymmetry": 0.0, "Vzz_axis": "along c", "isotope": "69Ga", "quadrupole_coupling_size_MHz": 3.4, "highest_NQR_line_MHz": 1.7}, "Ga2": {"Vzz_1e21_V_per_m2": -7.38, "asymmetry": 0.0, "Vzz_axis": "along c", "isotope": "69Ga", "quadrupole_coupling_size_MHz": 30.5, "highest_NQR_line_MHz": 15.3}}}, "structure": {"cell": {"a": 7.155, "c": 4.233}, "sites": [["Y", "3f", 0.4219, 0, 0], ["Ag", "3g", 0.7567, 0, 0.5], ["Ga", "1a", 0, 0, 0], ["Ga", "2d", "1/3", "2/3", 0.5]], "relaxed_in": "r²SCAN", "starting_structure": "a calculated one from the Alexandria database"}, "ground_state": {"method": "r²SCAN", "program": "dft", "energy_above_hull_meV_per_atom": 32, "magnetic_order": "none"}, "notes_on_the_results": {"notes": ["At Ga1, a coarser mesh of k-points changes the gradient by 5%.", "By Löwdin's projections, Ga1's p orbital along the axis of Vzz holds 0.92 electrons, and the two across it 0.94 each on average; Ga2's p orbital along the axis of Vzz holds 0.98 electrons, and the two across it 0.89 each on average. These counts move charge from anions to cations, so they compare only between sites with like neighbours, and to about 0.03 electron. In our tests an imbalance of under 0.2 electron followed the gradient poorly.", "At Y and Ag, a coarser mesh of k-points may change the gradient by up to a quarter, or by 0.04 × 10²¹ V/m² where it is small.", "The remaining notes are on the crystal's structure and ground state.", "The crystal lies 32 meV per atom above another structure of this formula, one built by analogy with a form of CeAgGa, in space group Imm2."]}, "run_times": {"this_property": ["r²SCAN single point with electric field gradients (9 atoms, 2,736 k-points): 47 s on 16 vCPUs (Intel Xeon).", "r²SCAN single point with electric field gradients (9 atoms, 1,215 k-points): 74 s on 4 vCPUs (Intel Xeon).", "r²SCAN single point (9 atoms, 588 k-points): 46 s on 4 vCPUs (Intel Xeon).", "Together these used 21 vCPU-minutes."]}}